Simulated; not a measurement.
{"formula": "CaTaSbO6", "space_group": "P-31c", "property": "phonon spectrum", "method": {"name": "harmonic phonons by finite displacements in r²SCAN", "program": "The DFT code for the forces and phonopy 4.13 for the interpolation, with our own scripts for the force constants and sums", "known_error": "In our tests of r²SCAN on insulators without moments, the highest optical frequency at Γ, without any longitudinal shift, was typically 1.3% from the measured one (91 crystals) and the entropy at 298 K 1.2% (62), with nine in ten within about 6 and 4%, but one soft polar mode was 30% too low."}, "notes": ["The force constants are from frozen waves at 4 distinct wavevectors, on a superlattice that is at least 10 Å across.", "The LO–TO splitting is from Born charges and ε∞ found by perturbation theory with r²SCAN.", "The sums over the modes are given whether or not the crystal survives to each temperature, and leave out anharmonicity and thermal expansion.", "An instability between the calculated wavevectors could be missed, as could a weak one to a uniform strain.", "The Debye temperature is that of a Debye spectrum with the same mean frequency, and can lie far from the usual one, which rests on the sound waves.", "The dispersion's lines are in the reciprocal axes of the conventional cell, and run from Γ up to the wave that doubles the primitive cell. A point with * is interpolated, which is least sure for the lowest branches, and can make a real mode imaginary. At ζ = 0 the longitudinal modes have their shift for that direction.", "The values leave out spin–orbit coupling.", "The remaining notes are on the crystal's structure and ground state.", "In a wide-gap oxide of Ti, V, Nb, Ta, Mo or W, the gap in r²SCAN is typically 0 to 15% below the measured edge of absorption, by our tests."], "structure": {"cell": {"a": 5.287, "c": 9.955}, "sites": [["Ca", "2b", 0, 0, 0], ["Ta", "2c", "1/3", "2/3", 0.25], ["Sb", "2d", "2/3", "1/3", 0.25], ["O", "12i", -0.001, 0.3705, 0.1413]], "relaxed_in": "r²SCAN", "starting_structure": "a calculated one from the Alexandria database"}, "values": {"has_imaginary_modes": false, "highest_frequency_cm-1": 746, "optical_frequencies_at_gamma_cm-1": [64, 64, 79, 91, 105, 166, 166, 185, 186, 186, 195, 195, 222, 222, 256, 256, 259, 262, 262, 262, 273, 306, 312, 312, 322, 322, 330, 465, 465, 475, 475, 509, 509, 516, 516, 535, 545, 545, 548, 548, 548, 560, 633, 633, 637, 637, 651, 654, 674, 730, 734], "frequencies_at_zone_boundary_cm-1": {"A": [43, 43, 43, 43, 63, 63, 97, 97, 177, 177, 177, 177, 209, 209, 209, 209, 243, 243, 259, 259, 259, 259, 274, 274, 318, 318, 318, 318, 321, 321, 470, 470, 470, 470, 512, 512, 512, 512, 547, 547, 547, 547, 552, 552, 635, 635, 635, 635, 652, 652, 677, 677, 732, 732], "M": [47, 64, 70, 86, 95, 115, 132, 157, 164, 167, 175, 175, 191, 195, 203, 210, 210, 220, 230, 255, 260, 269, 270, 276, 296, 298, 303, 312, 368, 387, 463, 466, 499, 500, 510, 511, 526, 528, 535, 557, 563, 565, 588, 593, 594, 613, 629, 638, 653, 660, 675, 675, 742, 742], "L": [65, 65, 71, 71, 103, 103, 149, 149, 166, 166, 177, 177, 191, 191, 196, 196, 220, 220, 249, 249, 258, 258, 283, 283, 291, 291, 308, 308, 378, 378, 465, 465, 499, 499, 511, 511, 528, 528, 548, 548, 561, 561, 583, 583, 613, 613, 632, 632, 659, 659, 673, 673, 741, 741]}, "dispersion_cm-1": {"(ζ, 0, 0)": {"ζ = 0": [0, 0, 0, 64, 64, 79, 91, 105, 166, 168, 185, 186, 191, 195, 199, 222, 222, 256, 259, 262, 262, 262, 273, 277, 306, 311, 322, 322, 330, 356, 465, 475, 475, 504, 509, 516, 516, 535, 538, 545, 548, 548, 548, 560, 631, 633, 637, 637, 651, 654, 674, 715, 730, 734], "ζ = 1/4*": [41, 49, 62, 75, 97, 102, 104, 113, 167, 170, 174, 176, 186, 193, 205, 211, 224, 228, 249, 256, 265, 272, 276, 285, 287, 306, 313, 319, 362, 374, 458, 466, 501, 509, 510, 512, 524, 524, 530, 547, 549, 564, 565, 576, 620, 624, 634, 637, 652, 657, 669, 697, 735, 743], "ζ = 1/2": [47, 64, 70, 86, 95, 115, 132, 157, 164, 167, 175, 175, 191, 195, 203, 210, 210, 220, 230, 255, 260, 269, 270, 276, 296, 298, 303, 312, 368, 387, 463, 466, 499, 500, 510, 511, 526, 528, 535, 557, 563, 565, 588, 593, 594, 613, 629, 638, 653, 660, 675, 675, 742, 742]}, "(ζ, ζ, 0)": {"ζ = 0": [0, 0, 0, 64, 64, 79, 91, 105, 166, 168, 185, 186, 191, 195, 199, 222, 222, 256, 259, 262, 262, 262, 273, 277, 306, 311, 322, 322, 330, 356, 465, 475, 475, 504, 509, 516, 516, 535, 538, 545, 548, 548, 548, 560, 631, 633, 637, 637, 651, 654, 674, 715, 730, 734], "ζ = 1/3*": [70, 70, 101, 101, 104, 104, 133, 133, 161, 161, 180, 192, 192, 196, 198, 206, 208, 208, 242, 242, 262, 262, 286, 291, 293, 293, 303, 303, 371, 387, 474, 477, 488, 488, 512, 513, 526, 526, 545, 551, 551, 573, 579, 579, 611, 611, 631, 631, 659, 660, 677, 677, 742, 742], "ζ = 1/2": [47, 64, 70, 86, 95, 115, 132, 157, 164, 167, 175, 175, 191, 195, 203, 210, 210, 220, 230, 255, 260, 269, 270, 276, 296, 298, 303, 312, 368, 387, 463, 466, 499, 500, 510, 511, 526, 528, 535, 557, 563, 565, 588, 593, 594, 613, 629, 638, 653, 660, 675, 675, 742, 742]}, "(0, 0, ζ)": {"ζ = 0": [0, 0, 0, 64, 64, 79, 99, 105, 166, 166, 186, 186, 195, 195, 222, 222, 227, 256, 256, 259, 262, 262, 273, 279, 306, 311, 311, 322, 322, 330, 465, 465, 475, 475, 509, 509, 516, 516, 545, 545, 548, 548, 548, 556, 633, 633, 637, 637, 651, 654, 674, 679, 730, 734], "ζ = 1/4*": [22, 22, 35, 58, 58, 77, 98, 101, 170, 170, 184, 184, 199, 199, 218, 218, 232, 255, 257, 257, 261, 261, 271, 278, 312, 313, 313, 321, 321, 328, 466, 466, 474, 474, 509, 509, 515, 515, 546, 546, 548, 548, 549, 555, 634, 634, 636, 636, 651, 653, 675, 678, 731, 733], "ζ = 1/2": [43, 43, 43, 43, 63, 63, 97, 97, 177, 177, 177, 177, 209, 209, 209, 209, 243, 243, 259, 259, 259, 259, 274, 274, 318, 318, 318, 318, 321, 321, 470, 470, 470, 470, 512, 512, 512, 512, 547, 547, 547, 547, 552, 552, 635, 635, 635, 635, 652, 652, 677, 677, 732, 732]}}, "density_of_states": {"bin_width_cm-1": 40, "percent_of_modes": [0, 6, 6, 3, 11, 8, 8, 9, 1, 3, 0, 4, 8, 9, 5, 7, 6, 1, 4]}, "mean_frequency_cm-1": 374, "mean_frequency_by_element_cm-1": {"Ca": 193, "Ta": 167, "Sb": 236, "O": 461}, "debye_temperature_of_the_mean_frequency_K": 717, "widest_gap_cm-1": 69, "branch_groups": [{"branches": 30, "range_cm-1": [0, 388], "kinetic_energy_percent": {"O": 45, "Ca": 20, "Ta": 19, "Sb": 17}}, {"branches": 22, "range_cm-1": [457, 715], "kinetic_energy_percent": {"O": 94}}, {"branches": 2, "range_cm-1": [730, 746], "kinetic_energy_percent": {"O": 98}}], "zero_point_energy_meV_per_atom": 69.5, "vibrational_free_energy_meV_per_atom": {"50 K": 69, "100 K": 68, "200 K": 59, "298 K": 42, "600 K": -42, "1000 K": -210}, "vibrational_entropy_J_per_K_mol_atoms": {"50 K": 1.5, "100 K": 5.0, "200 K": 12.5, "298 K": 19.1, "600 K": 33.9, "1000 K": 45.9}, "isochoric_heat_capacity_J_per_K_mol_atoms": {"50 K": 2.9, "100 K": 7.5, "200 K": 14.5, "298 K": 18.6, "600 K": 23.0, "1000 K": 24.2}, "isochoric_specific_heat_at_298_K_J_per_g_K": 0.381, "mean_on_site_force_constant_N_per_m": {"Ca": 97, "Ta": 495, "Sb": 603, "O": 230}, "rms_displacement_along_one_axis_at_298_K_Å": {"Ca": 0.088, "Ta": 0.075, "Sb": 0.068, "O": 0.085}, "rms_displacement_along_one_axis_at_0_K_Å": {"Ca": 0.049, "Ta": 0.03, "Sb": 0.031, "O": 0.055}, "rms_displacement_by_axis_at_298_K_Å": {"Ca": {"c": 0.079, "perpendicular to c": 0.092}, "Ta": {"c": 0.093, "perpendicular to c": 0.063}, "Sb": {"c": 0.077, "perpendicular to c": 0.062}, "O": {"c": 0.089, "perpendicular to c": 0.084}}}, "ground_state": {"method": "r²SCAN", "program": "dft", "energy_above_hull_meV_per_atom": 63, "magnetic_order": "none"}, "notes_on_the_results": {"notes": ["The optical frequencies at Γ are without the shift of the longitudinal modes, which takes none above the highest.", "The zone's boundary is listed only where a wave doubles the cell. The softest mode there has 44% of its kinetic energy on Ta, 29% on Sb and 22% on O, and moves the atoms mostly perpendicular to c."]}, "run_times": {"this_property": ["r²SCAN single point (18 atoms, 96 k-points): 11 s on 4 vCPUs (AMD EPYC).", "r²SCAN single point, 47 runs: from 10 s (18 atoms, 96 k-points) to 38 s (36 atoms, 48 k-points) on 16 vCPUs (AMD EPYC), summing to 16 min.", "r²SCAN DFPT permittivity and Born charges with their ground state (18 atoms, 48 k-points, further k-points of its own for the field's response): 13 s on 16 vCPUs (AMD EPYC).", "phonopy, phonon spectrum and thermal properties from given force constants (18 atoms): 5 s on 4 vCPUs (AMD EPYC).", "phonopy, phonon density of states from given force constants (18 atoms): 3 s on 4 vCPUs (AMD EPYC).", "phonopy, phonon dispersion from given force constants (18 atoms): 2 s on 4 vCPUs (AMD EPYC).", "Together these used 4.3 vCPU-hours."]}}